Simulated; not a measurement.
{"formula": "C14H10AgN5O3S2", "space_group": "P2/c", "property": "refractive index and optical absorption", "method": {"name": "r²SCAN+rVV10 by independent particles, moved to HSE06's gap, without excitons, local fields, phonons or spin–orbit coupling", "program": "dft", "known_error": "In our tests on 54 crystals with direct gaps over 1.2 eV, it missed the refractive index measured below the gap by 3% on average, while Abbe numbers were about a quarter too high, and absorption near the edge was often only half the measured."}, "notes": ["Local fields would lower the index and the absorption most for light polarised perpendicular to its chains.", "The onsets share the error of HSE06's gap. In our tests on 80 compounds of Cu or Ag, HSE06 missed the measured gap by 0.35 eV on average, and was usually too narrow.", "Coordinates of k are in the reciprocal axes of the conventional cell.", "The remaining notes are on the crystal's structure and ground state.", "r²SCAN+rVV10 puts Cu's and Ag's filled d levels too high, so such a compound's gap is typically 0.6 to 1.1 eV too narrow, and can close."], "structure": {"cell": {"a": 3.665, "b": 7.841, "c": 25.861, "beta": 94.69}, "sites": [["Ag", "2e", 0, 0.1222, 0.25], ["C", "4g", 0.0141, 0.4867, 0.0739], ["C", "4g", 0.0495, 0.4576, 0.5241], ["C", "4g", 0.1242, 0.3931, 0.6126], ["C", "4g", 0.2443, 0.2451, 0.5918], ["C", "4g", 0.3406, 0.0669, 0.1032], ["C", "4g", 0.4389, 0.1023, 0.8331], ["C", "4g", 0.4992, 0.1619, 0.3571], ["O", "2e", 0, 0.6731, 0.25], ["O", "4g", 0.1589, 0.4329, 0.2873], ["N", "2e", 0, 0.5133, 0.25], ["N", "4g", 0.3617, 0.0552, 0.3179], ["N", "4g", 0.3783, 0.1014, 0.6189], ["H", "4g", 0.0994, 0.3633, 0.4175], ["H", "4g", 0.106, 0.4137, 0.6537], ["H", "4g", 0.1974, 0.1, 0.0665], ["H", "4g", 0.365, 0.2169, 0.8114], ["H", "4g", 0.477, 0.2983, 0.3531], ["S", "4g", 0.23, 0.2527, 0.5248]], "relaxed_in": "r²SCAN+rVV10", "starting_structure": "a measured one from the Crystallography Open Database"}, "values": {"refractive_index_at_long_wavelengths": 1.96, "electronic_permittivity": 3.82, "refractive_index_at_589_nm": 2.08, "refractive_index_at_589_nm_by_polarisation": {"at 14° from a": 1.68, "along b": 2.18, "at 19° from c": 2.32}, "birefringence_at_long_wavelengths": 0.496, "birefringence_at_589_nm": 0.65, "abbe_number": 7.7, "onset_of_direct_absorption_at_1_per_μm_eV": 3.11, "onset_above_band_gap_eV": 0.26, "onset_of_direct_absorption_at_10_per_μm_eV": 3.26, "direct_absorption_at_589_nm_per_μm": 0, "efficiency_of_an_ideal_solar_cell_0.5_μm_thick_by_direct_absorption_percent": 2.6}, "ground_state": {"method": "r²SCAN+rVV10", "program": "dft", "energy_above_hull_meV_per_atom": 380, "magnetic_order": "none"}, "notes_on_the_results": {"notes": ["Every transition is moved up by 0.80 eV, which makes the least direct gap 3.11 eV, as in HSE06. The band gap in HSE06 is 2.86 eV, and without phonons nothing is absorbed between the two.", "The transition across r²SCAN+rVV10's least direct gap, at the zone-boundary point k = (0.5, 0.5, 0), is weak: its Kane energy 2|p|²/m is 0.26 eV, as a mean over polarisations. The first transition at that point whose mean Kane energy is 1 eV or more lies 0.34 eV higher.", "Some polarisation reaches 1 per μm at 3.11 eV, and at 3.25 eV all of them do, a spread of 0.14 eV. The first polarisation lies perpendicular to the ab plane and the last at 11° from a, 78° apart.", "Up to 10 eV, the mean ε₂, smoothed by 0.1 eV, has peaks of 8.8 at 3.4 eV, 2.1 at 5.4 eV, 4.6 at 6.4 eV and 2.8 at 8.5 eV.", "Sunlight (AM1.5G) offers 2.7 mA/cm² above the band gap of 2.86 eV, of which a film 500 nm thick on a mirror, with no reflection at its front, absorbs 1.1 by direct transitions. With only the radiative loss of a perfect absorber with that gap, a film's efficiency would be 2.6%.", "The remaining notes are on the crystal's structure and ground state.", "Its volume ends 6% smaller than in the measured structure from which it began. The calculation leaves out thermal and zero-point expansion."]}, "run_times": {"this_property": ["HSE06 single point with band energies (70 atoms, 21 k-points, bands at 8 k-points): 45 s on 32 vCPUs (AMD EPYC).", "r²SCAN+rVV10 single point with independent-particle optics (70 atoms, 24 k-points, 12-point k-mesh for the optics, 315 bands, k·p interpolation between the k-points): 59 s on 16 vCPUs (AMD EPYC).", "r²SCAN+rVV10 single point with independent-particle optics (70 atoms, 24 k-points, 1 k-point for the optics, 92 empty bands): 36 s on 16 vCPUs (AMD EPYC).", "Together these used 49 vCPU-minutes."]}}